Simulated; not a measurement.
{"material": "amorphous SiO₂/largely crystalline HfO₂ with an oxide layer of 50% Sn and 50% W, at 10.9×10¹⁴ cations/cm²", "family": "thinner and thicker dipole layers between amorphous silica and largely crystalline hafnia", "design": {"dopant": "W", "codopant": "Sn", "share": 50, "cations": 12}, "added_cations_1e14_per_cm2": {"Sn": 5.44, "W": 5.44}, "method": "Learned potentials made this structure. NEP89 quenched the two films, and PET-MAD relaxed them, and then, with every mass set to 25 u, melted the middle of the stack at 5000 K, held it at 3200 K for 4.5 ps, cooled it to 1400 K in 9 ps and then to 100 K, and relaxed it. r²SCAN at 500 eV (PAW, Γ point, dipole correction) then relaxed it for up to 12 steps, towards 0.12 eV/Å. Atoms tagged 0 stayed where the potentials put them, and those tagged 2 moved as one body. The undoped stacks' and crystalline oxides' values were calculated beforehand in the DFT code, with the same PAW files. A threshold shift is the vacuum step of a blank, which is the same stack with a layer of HfO₂, less this stack's. The blank's layer has as many cations as this one. What HSE06 adds to the blank is taken from a blank with eight. No cell was tested for whether bonds still join the silica to the hafnia.", "check_against_measurements": "At this dose the method failed its check. With La, Al and Y, mean shifts from the blank were 0.37 V off, where predicting no shift gives 0.29, though the three came out in the measured order. From the stack with no layer, which wasn't the check's zero, they were 0.20 V off. The measured values were interpolated or scaled from other doses, and the other elements and quantities are unchecked at this one. No measured shift was compared for Sn. No measured shift was compared for W.", "limits": "There is no silicon channel, gate metal or fixed charge, and the layer was put at the interface by hand. The potentials have no explicit long-range electrostatics. PET-MAD's energies favour large dipoles more than r²SCAN's do, so it probably exaggerates differences between layers. The slab's free faces can set its gap. The melt's height is fixed by an assumed volume for each oxide, which the added thickness mostly repeats.", "note": "This is one small glass. Its step scatters from glass to glass by 0.6 to 1.2 V, depending on the layer, so only the mean of many is a prediction. A state's shares are as the DFT code divides it among the atoms, and another division would give other shares.", "zero_of_the_shifts": "The blank only adds HfO₂ to HfO₂, which should shift nothing, yet its vacuum step lies 0.41 ± 0.05 V from that of the stack with no layer, for an unknown cause. So the zero of these shifts is unsure by about that much, and those from the blank were mostly more negative than the measured ones.", "threshold_shift_of_all_cells_V": {"mean": -0.424, "standard_error": 0.084, "cells": 115, "mean_from_the_stack_with_no_layer": -0.031}, "r2SCAN": {"vacuum_step_hafnia_less_silica_eV": -0.84, "slab_gap_eV": 1.668, "highest_filled_state_shares": {"O": 0.94, "Si": 0.0, "Hf": 0.06, "W": 0.0, "Sn": 0.0}, "lowest_empty_state_shares": {"O": 0.55, "Si": 0.05, "Hf": 0.0, "W": 0.0, "Sn": 0.4}, "threshold_shift_V": -0.915, "largest_force_left_eV_per_angstrom": 1.528, "dopants": {"Sn": {"effective_coordination_number": 4.37, "oxygen_bond_angstrom": 1.984, "share_of_its_oxygens_on_Si": 0.65, "share_of_its_oxygens_on_Hf": 0.04}, "W": {"effective_coordination_number": 4.47, "oxygen_bond_angstrom": 1.828, "share_of_its_oxygens_on_Si": 0.08, "share_of_its_oxygens_on_Hf": 0.48}}, "Si_O_Si_bridges": 39, "oxygens_on_one_Si": 18, "O_O_bonds": 0}, "structure_from_the_learned_potentials": {"cell_angstrom": [10.5, 10.5, 32.0], "elements": "O Si O Si O O O O O O Si O Si O O O O Si O Si O O O Si O O Si O O O O Si Si Si O O Si O Si O O O O O O O Si Si Si O Si O Si Si O Si O O O O Si O Si Si O O O O O O Si O O Hf O O Hf Hf Hf Hf O Hf O O Hf O Hf Hf Hf Hf O Hf O O O Hf O O Hf Hf O O O O O O O O O O O Hf Hf O O O O O Hf O Hf Hf O Hf Hf O O O Hf O O O O O O O Hf O O O O O O O O O O O O O O W Sn O W O O W Sn Sn O O O O Sn O Sn O O O W O O Sn O O O W W O O O O O O O", "tags": "011100111010010010100100011001100000111000110001110100000111101111111011211212222112122221111221122112222122121211212221211211122221121111121211111111111111111111111111111111111111111111", "positions_angstrom": [[3.092, 1.121, 7.737], [0.158, 9.989, 15.32], [5.444, 5.741, 9.805], [6.802, 8.542, 11.302], [2.183, 6.984, 5.945], [3.866, 6.94, 7.986], [2.1, 10.383, 9.831], [9.964, 7.872, 20.453], [7.748, 7.389, 11.93], [9.058, 6.115, 8.655], [3.997, 8.157, 12.586], [5.565, 9.463, 7.578], [1.804, 0.98, 8.702], [0.396, 4.77, 9.705], [3.583, 2.873, 5.922], [0.832, 9.074, 6.584], [9.568, 2.492, 10.324], [8.568, 6.41, 7.144], [2.715, 8.986, 11.771], [7.041, 9.083, 8.14], [3.903, 4.361, 8.22], [7.332, 0.425, 14.608], [1.005, 6.893, 8.257], [4.42, 4.039, 6.705], [9.868, 6.897, 6.255], [10.364, 10.409, 11.505], [5.535, 1.782, 11.037], [9.535, 0.22, 5.576], [8.294, 2.97, 8.205], [1.279, 4.813, 19.118], [5.226, 8.22, 11.547], [8.001, 0.454, 6.108], [0.483, 0.132, 6.31], [3.167, 1.306, 6.131], [6.786, 10.088, 5.371], [8.024, 4.979, 6.522], [0.503, 3.281, 10.215], [5.996, 5.114, 12.381], [6.01, 4.638, 10.848], [7.524, 7.674, 7.386], [7.779, 2.079, 5.93], [0.487, 0.898, 7.757], [7.055, 8.812, 9.728], [7.061, 3.41, 14.895], [7.997, 10.326, 7.638], [5.934, 3.531, 6.912], [3.774, 6.914, 6.342], [8.047, 2.774, 9.784], [2.889, 0.122, 11.239], [0.085, 7.241, 10.672], [7.532, 3.424, 6.854], [7.398, 7.818, 14.532], [3.947, 5.738, 9.093], [5.308, 9.598, 5.981], [4.627, 8.132, 5.63], [0.841, 7.464, 6.733], [4.285, 0.281, 5.564], [5.028, 3.292, 10.753], [1.419, 9.25, 14.581], [0.979, 5.57, 13.167], [7.259, 0.693, 13.013], [4.343, 5.45, 5.877], [0.003, 6.296, 9.372], [8.436, 7.279, 13.438], [7.5, 4.153, 10.431], [3.439, 6.728, 12.965], [1.594, 2.42, 9.424], [2.904, 5.65, 10.359], [6.917, 1.621, 10.14], [1.712, 0.873, 5.499], [10.344, 5.018, 14.184], [4.392, 0.636, 10.837], [3.84, 3.157, 24.623], [9.022, 6.69, 22.394], [5.033, 5.38, 15.354], [9.04, 8.403, 26.577], [1.231, 8.53, 21.422], [10.337, 3.152, 26.205], [2.426, 8.405, 25.104], [5.089, 3.153, 26.207], [6.561, 10.153, 24.815], [5.836, 5.988, 20.164], [10.421, 8.246, 22.892], [9.089, 6.652, 24.619], [1.32, 4.708, 21.24], [9.04, 1.405, 26.577], [10.337, 6.652, 26.205], [10.338, 10.152, 26.206], [7.674, 1.403, 25.102], [1.899, 1.326, 20.975], [2.787, 5.047, 16.886], [4.048, 3.314, 22.494], [8.19, 1.357, 22.902], [9.089, 10.151, 24.62], [3.791, 8.406, 26.581], [9.171, 9.975, 22.577], [0.852, 0.122, 16.679], [3.791, 4.909, 26.581], [2.425, 4.906, 25.106], [3.827, 6.739, 22.382], [2.558, 8.4, 23.012], [0.981, 4.903, 26.627], [3.791, 1.406, 26.58], [9.04, 4.904, 26.578], [1.312, 6.655, 24.816], [0.444, 2.772, 21.665], [9.091, 3.153, 24.619], [6.234, 8.402, 26.625], [1.147, 1.23, 19.123], [6.562, 3.152, 24.816], [10.316, 0.807, 14.397], [5.088, 10.152, 26.206], [7.354, 9.022, 16.155], [7.751, 8.025, 17.828], [6.233, 1.402, 26.628], [3.703, 0.163, 16.597], [1.311, 3.153, 24.818], [1.312, 10.155, 24.817], [7.675, 4.903, 25.102], [7.95, 8.382, 22.982], [2.424, 1.404, 25.106], [9.204, 3.427, 22.519], [7.926, 4.992, 22.969], [7.674, 8.403, 25.102], [4.102, 9.848, 22.546], [10.486, 5.154, 22.738], [7.002, 4.52, 19.054], [3.84, 10.154, 24.622], [5.088, 6.652, 26.206], [6.561, 6.652, 24.815], [3.84, 6.656, 24.621], [5.042, 5.066, 21.783], [2.218, 0.994, 12.382], [0.982, 8.403, 26.629], [9.543, 4.776, 17.858], [2.013, 6.646, 21.184], [8.34, 8.568, 19.59], [4.532, 7.312, 20.573], [3.016, 1.409, 22.837], [0.982, 1.402, 26.629], [6.41, 1.54, 19.38], [6.233, 4.902, 26.627], [2.833, 3.244, 20.914], [5.063, 8.223, 22.923], [5.007, 2.568, 17.093], [8.948, 5.768, 13.793], [9.368, 2.388, 18.973], [2.716, 4.876, 22.963], [5.637, 0.01, 21.468], [6.311, 10.388, 17.313], [8.036, 2.917, 20.933], [10.296, 1.02, 17.944], [5.5, 4.02, 13.95], [0.368, 0.012, 21.632], [1.089, 4.599, 17.317], [9.484, 10.111, 18.605], [0.334, 5.331, 15.719], [4.343, 6.403, 16.648], [0.51, 8.642, 11.949], [2.634, 5.02, 12.272], [9.518, 4.972, 20.592], [5.978, 1.689, 12.624], [8.556, 1.694, 12.77], [0.962, 2.889, 17.09], [8.602, 2.181, 14.854], [4.304, 9.087, 13.869], [3.21, 9.157, 15.504], [5.274, 7.921, 16.306], [5.756, 2.409, 22.085], [9.064, 1.638, 16.662], [4.88, 1.009, 17.796], [7.17, 9.917, 12.074], [2.739, 9.907, 21.0], [0.25, 1.558, 12.594], [7.496, 7.001, 20.655], [9.318, 9.293, 15.828], [1.006, 3.3, 11.768], [8.699, 4.05, 19.265], [6.843, 1.316, 21.057], [9.792, 8.204, 13.381], [8.075, 10.259, 20.809], [3.641, 3.709, 13.352], [10.093, 3.384, 14.101], [4.968, 5.984, 18.248], [2.787, 7.465, 16.439], [3.853, 1.084, 19.24]]}, "structure_after_r2SCAN": {"cell_angstrom": [10.5, 10.5, 32.0], "elements": "O Si O Si O O O O O O Si O Si O O O O Si O Si O O O Si O O Si O O O O Si Si Si O O Si O Si O O O O O O O Si Si Si O Si O Si Si O Si O O O O Si O Si Si O O O O O O Si O O Hf O O Hf Hf Hf Hf O Hf O O Hf O Hf Hf Hf Hf O Hf O O O Hf O O Hf Hf O O O O O O O O O O O Hf Hf O O O O O Hf O Hf Hf O Hf Hf O O O Hf O O O O O O O Hf O O O O O O O O O O O O O O W Sn O W O O W Sn Sn O O O O Sn O Sn O O O W O O Sn O O O W W O O O O O O O", "tags": "011100111010010010100100011001100000111000110001110100000111101111111011211212222112122221111221122112222122121211212221211211122221121111121211111111111111111111111111111111111111111111", "positions_angstrom": [[3.092, 1.121, 7.737], [0.354, 10.399, 15.378], [5.442, 5.706, 9.802], [6.937, 8.65, 11.312], [2.183, 6.984, 5.945], [3.866, 6.94, 7.986], [2.182, 10.341, 9.761], [10.177, 8.796, 20.485], [7.85, 7.504, 11.988], [9.058, 6.115, 8.655], [4.146, 8.273, 12.548], [5.565, 9.463, 7.578], [1.804, 0.98, 8.702], [0.438, 4.771, 9.707], [3.583, 2.873, 5.922], [0.832, 9.074, 6.584], [9.59, 2.483, 10.248], [8.568, 6.41, 7.144], [2.825, 8.962, 11.694], [7.041, 9.083, 8.14], [3.903, 4.361, 8.22], [7.54, 0.672, 14.57], [1.005, 6.893, 8.257], [4.42, 4.039, 6.705], [9.868, 6.897, 6.255], [10.505, 10.294, 11.361], [5.594, 1.777, 11.023], [9.535, 0.22, 5.576], [8.294, 2.97, 8.205], [1.666, 5.618, 18.85], [5.362, 8.303, 11.512], [8.001, 0.454, 6.108], [0.483, 0.132, 6.31], [3.167, 1.306, 6.131], [6.786, 10.088, 5.371], [8.024, 4.979, 6.522], [0.515, 3.287, 10.242], [5.841, 5.11, 12.4], [5.982, 4.616, 10.888], [7.524, 7.674, 7.386], [7.779, 2.079, 5.93], [0.487, 0.898, 7.757], [7.147, 8.86, 9.725], [7.349, 3.705, 14.603], [7.997, 10.326, 7.638], [5.934, 3.531, 6.912], [3.774, 6.914, 6.342], [8.061, 2.787, 9.785], [2.998, 0.087, 11.145], [0.012, 7.28, 10.607], [7.532, 3.424, 6.854], [7.578, 8.174, 14.569], [3.947, 5.738, 9.093], [5.308, 9.598, 5.981], [4.627, 8.132, 5.63], [0.841, 7.464, 6.733], [4.285, 0.281, 5.564], [5.017, 3.26, 10.739], [1.506, 9.547, 14.585], [1.074, 5.822, 12.89], [7.425, 0.839, 12.966], [4.343, 5.45, 5.877], [0.002, 6.28, 9.361], [8.56, 7.537, 13.482], [7.488, 4.136, 10.481], [3.606, 6.886, 13.067], [1.61, 2.393, 9.468], [2.933, 5.715, 10.387], [6.948, 1.619, 10.096], [1.712, 0.873, 5.499], [10.554, 5.39, 14.114], [4.503, 0.589, 10.785], [4.139, 4.181, 24.497], [9.31, 7.736, 22.313], [5.501, 5.912, 15.32], [9.339, 9.428, 26.451], [1.479, 9.546, 21.338], [10.636, 4.176, 26.079], [2.725, 9.429, 24.978], [5.388, 4.177, 26.081], [6.86, 11.177, 24.689], [6.19, 6.832, 20.106], [10.709, 9.314, 22.836], [9.388, 7.676, 24.493], [1.606, 5.731, 21.028], [9.339, 2.43, 26.451], [10.636, 7.676, 26.079], [10.637, 11.176, 26.08], [7.973, 2.427, 24.976], [2.046, 2.342, 20.951], [3.219, 5.478, 16.644], [4.305, 4.322, 22.364], [8.455, 2.396, 22.805], [9.388, 11.176, 24.494], [4.09, 9.43, 26.454], [9.388, 11.019, 22.471], [1.116, 0.619, 16.638], [4.09, 5.933, 26.455], [2.724, 5.93, 24.98], [4.125, 7.758, 22.194], [2.85, 9.412, 22.864], [1.28, 5.927, 26.501], [4.09, 2.43, 26.454], [9.339, 5.928, 26.452], [1.611, 7.679, 24.69], [0.707, 3.795, 21.573], [9.39, 4.177, 24.493], [6.533, 9.426, 26.499], [1.506, 1.99, 19.029], [6.861, 4.176, 24.69], [10.521, 1.132, 14.338], [5.387, 11.176, 26.08], [7.529, 9.502, 16.064], [7.829, 8.828, 17.92], [6.532, 2.426, 26.502], [3.85, 0.642, 16.044], [1.61, 4.177, 24.692], [1.611, 11.179, 24.691], [7.974, 5.927, 24.976], [8.209, 9.425, 22.861], [2.723, 2.428, 24.98], [9.453, 4.427, 22.411], [8.218, 5.988, 22.828], [7.973, 9.427, 24.976], [4.367, 10.892, 22.404], [10.737, 6.187, 22.486], [7.447, 5.524, 18.881], [4.139, 11.178, 24.496], [5.387, 7.676, 26.079], [6.86, 7.676, 24.689], [4.139, 7.68, 24.495], [5.354, 6.059, 21.747], [2.343, 0.973, 12.282], [1.281, 9.427, 26.503], [9.936, 5.404, 17.558], [2.293, 7.666, 20.996], [8.536, 9.472, 19.599], [4.883, 8.175, 20.357], [3.27, 2.428, 22.728], [1.281, 2.426, 26.503], [6.759, 2.613, 19.132], [6.532, 5.926, 26.501], [3.101, 4.201, 20.766], [5.34, 9.261, 22.689], [5.072, 3.177, 15.892], [9.11, 6.066, 13.842], [9.69, 3.119, 18.792], [2.98, 5.891, 22.799], [5.792, 1.085, 21.189], [6.484, 11.148, 17.026], [8.41, 3.862, 20.75], [10.632, 1.722, 17.865], [5.566, 4.215, 14.226], [0.579, 1.021, 21.521], [1.46, 5.198, 17.094], [9.846, 10.836, 18.629], [0.792, 5.943, 15.473], [4.671, 6.869, 16.601], [0.642, 8.54, 11.911], [2.867, 5.19, 12.345], [9.979, 5.866, 20.218], [6.088, 1.717, 12.583], [8.744, 1.8, 12.666], [1.267, 3.479, 16.944], [8.87, 2.548, 14.698], [4.431, 9.318, 13.736], [3.313, 9.448, 15.326], [5.508, 8.465, 16.283], [6.023, 3.501, 21.79], [9.338, 2.088, 16.545], [5.03, 1.702, 16.962], [7.337, 10.018, 12.074], [2.989, 10.966, 20.874], [0.363, 1.424, 12.405], [7.792, 7.884, 20.678], [9.526, 9.698, 15.881], [0.946, 3.249, 11.806], [9.079, 4.862, 19.054], [7.068, 2.335, 20.793], [9.913, 8.453, 13.389], [8.276, 11.249, 20.688], [3.66, 3.954, 13.624], [10.308, 3.813, 14.229], [5.192, 6.496, 18.236], [3.048, 7.9, 16.447], [4.281, 1.986, 18.473]]}, "run_times": ["melt and quench of 2 cells with the learned potential PET-MAD, 64 runs (186 atoms): 2,515 to 9,291 s each on 4 vCPUs (AMD EPYC, Intel Xeon).", "r²SCAN relaxation, 127 runs (186 atoms): 167 to 864 s each on 16 vCPUs (AMD EPYC, Intel Xeon).", "HSE06 single point, 4 runs (186 atoms): 613 to 890 s each on 16 vCPUs (AMD EPYC)."]}